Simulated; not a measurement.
{"formula": "BaZnMnTe3", "space_group": "Cmcm", "property": "electric field gradients and quadrupole couplings", "method": {"name": "r²SCAN+rVV10", "program": "dft", "known_error": "In our tests on 74 crystals, none a known magnet or with a U, 83 quadrupole couplings lay typically 10% from the measured ones, but small ones can be far off, and in four salts with nearly degenerate d orbitals Fe's Mössbauer splittings were mostly 1.6 to 3 times too large."}, "notes": ["The gradients are for atoms at rest. Vzz is the tensor's principal value of largest size. A coupling is the size of eQVzz/h, for the isotope's tabulated quadrupole moment Q (Stone, IAEA, INDC(NDS)-0833, 2021). A site's number counts its element's sites in the structure's order.", "Spin–orbit coupling is left out, which can move the gradients at and beside Te. In our tests it moved some heavy elements' by next to nothing, and Bi's in Bi₂Se₃ by over half.", "The gradients are those of the magnetic state, whose order, uneven filling of the orbitals or slight distortion can give a site a gradient or an asymmetry that the structure's symmetry forbids. Where it makes a site's atoms differ, the largest is given. An NQR line leaves out the hyperfine field of that order, which would split it.", "The remaining notes are on the crystal's structure and ground state.", "Without a U, the gap in r²SCAN+rVV10 of a compound with moments on an open d shell can be several times too narrow.", "r²SCAN+rVV10 can choose the wrong magnetic order, or give one to a crystal that really has none."], "caution": "Some of these results are doubtful; see the notes after them.", "structure": {"cell": {"a": 4.37, "b": 14.767, "c": 11.131}, "sites": [["Ba", "4c", 0, 0.2441, 0.25], ["Zn", "4c", 0, 0.5339, 0.25], ["Mn", "4a", 0, 0, 0], ["Te", "4c", 0, 0.9296, 0.25], ["Te", "8f", 0, 0.3691, 0.5526]], "relaxed_in": "r²SCAN+rVV10", "starting_structure": "a calculated one from the Open Quantum Materials Database"}, "values": {"sites": {"Ba": {"Vzz_1e21_V_per_m2": 2.07, "asymmetry": 0.82, "isotope": "137Ba", "quadrupole_coupling_size_MHz": 11.8, "highest_NQR_line_MHz": 6.54}, "Zn": {"Vzz_1e21_V_per_m2": -1.91, "asymmetry": 0.83, "isotope": "67Zn", "quadrupole_coupling_size_MHz": 5.62, "highest_NQR_line_MHz": 1.53}, "Mn": {"Vzz_1e21_V_per_m2": 1.13, "asymmetry": 0.04, "Vzz_axis": "at 32° to its shortest bond (to Te)", "isotope": "55Mn", "quadrupole_coupling_size_MHz": 9.05, "highest_NQR_line_MHz": 2.71}, "Te1": {"Vzz_1e21_V_per_m2": 12.4, "asymmetry": 0.5}, "Te2": {"Vzz_1e21_V_per_m2": 14.2, "asymmetry": 0.31}}}, "ground_state": {"method": "r²SCAN+rVV10", "program": "dft", "energy_above_hull_meV_per_atom": 59, "magnetic_order": "antiferromagnetic"}, "notes_on_the_results": {"notes": ["By Löwdin's projections, Mn's d orbitals hold 5.36 electrons, and dxy + dx²−y² − (dxz + dyz)/2 − dz² is +0.01, with z along the axis of Vzz. These counts move charge from anions to cations, so they compare only between sites with like neighbours, and to about 0.03 electron. A positive imbalance makes Vzz more positive, but uneven p orbitals, which aren't counted, often outweigh it.", "Where the asymmetry is near 1, Vzz's sign and axis say little."]}, "run_times": {"this_property": ["r²SCAN+rVV10 single point with electric field gradients (12 atoms, 120 k-points, spin-polarised): 26 s on 16 vCPUs (AMD EPYC).", "r²SCAN+rVV10 single point (12 atoms, 120 k-points, spin-polarised): 39 s on 16 vCPUs (AMD EPYC).", "Together these used 17 vCPU-minutes."]}}